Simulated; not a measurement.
{"step": "Ni(acac)* + H* → Ni* + Hacac*", "abbreviations": {"Hacac": "acetylacetone (enol), C5H8O2", "acac": "acetylacetonate, C5H7O2"}, "face": "NiAl(110)", "about": "Part of a network of reactions for the thermal atomic layer deposition of NiAl on itself. The slab was cut from the crystal at rev-vdW-DF2's lattice (a = 2.881 Å), and is 6.2 Å thick, with its lowest 50% of atoms held and Al and Ni outermost. In rev-vdW-DF2 it had the lowest surface energy of 8 endings of 5 low-index faces that aren't polar, each in its smallest cell, at chemical potentials midway between those of the film's equilibria with its two neighbouring solids. In rev-vdW-DF2's tests of this slab with Cl, CO and an adatom, a finer k-mesh than the energies' moved an energy of adsorption by up to 0.02 eV (1.2%), a wider cell (where the site was the same) by 0.01 eV (1.1%), and more held layers by 0.04 eV (2.9%), where the percentages are of those energies' mean size.", "method": "Plane-wave PAW DFT in our DFT code. rev-vdW-DF2 made the structures and vibrations, from starts that learned potentials proposed, and r²SCAN+rVV10, optB88-vdW and RPBE are single points on those structures. optB88-vdW is close kin to rev-vdW-DF2, so their agreement shows little, and RPBE has no dispersion, so it binds large fragments too weakly. A star marks what is adsorbed. Each fragment is alone in its cell on a clean face, where a film that grows is crowded and rough. Energies are electronic, with no zero-point energy unless they say so. The slab is Al32Ni32, with its lowest 32 atoms held, in a cell of 0.94 nm² by 25 Å, with a dipole correction. Its k-mesh is 2×2 shifted for structures and 3×3 for energies, which are extrapolated from a Gaussian smearing of 0.2 eV. Each energy had a search for lower electronic states. rev-vdW-DF2's also tested for a magnet, and the other methods have spin only where it found one. Wavenumbers are with the slab held still, so by the reduced mass the stretch of a bond to one of its atoms is too low, by up to about half where that atom is much the lighter. Reactants and products are each at their lowest found, and apart, from runs that aren't among those timed here. Atoms count as bonded within 1.22 times the sum of their covalent radii plus 0.1 Å, and hollows of different stacking aren't told apart.", "search": "The learned potential PET-MAD began 64 scans, and refined the lowest. Another learned potential climbed from 32 copies of the lowest tops. DFT tried 1 of the lowest paths, and a lower one may exist. Moves between sites and conformers are taken to be faster than the step. One calculator jumped between all these structures, which is the likely cause of any warning on its trajectory's energy.", "known_errors": ["Against 15 barriers of small molecules on Ru, Rh, Ir and NiAl, derived from measurements (three are those of functionals that match molecular beams, one of them RPBE), the mean absolute error was 0.41 eV (46% of the mean size) in rev-vdW-DF2, 0.50 (55%) in r²SCAN+rVV10, 0.35 (39%) in optB88-vdW and 0.16 (18%) in RPBE. On average rev-vdW-DF2 put the 7 from the gas 0.56 eV (77%) too low, the 5 splittings on the surface 0.29 eV (31%) too low and the 3 recombinations 0.28 eV (22%) too high. In rev-vdW-DF2, 29 differences between them of over 0.2 eV (0.87 on average) were 58% off, and 86% had the right sign. So rev-vdW-DF2 missed our pass mark (0.2 eV and 25%, with differences under 50% off and 85% right in sign). RPBE met it. Trends between faces are barely tested. No measured case had a halogen, a precursor or a large ligand, or was on Mo or a silicide.", "In all 26 whole reactions that were checked against tabulated enthalpies (of metal halides, carbonyls and RuO₄), all four methods put the way from the gaseous precursor to the film too far uphill, by a mean 1.6 to 1.9 eV a molecule (47% to 57% of the mean size). Their spread doesn't show this error, and how it's shared among the steps is unknown.", "A random 162 steps were searched again on PET-MAD alone, about three times as hard and from another seed. In rev-vdW-DF2 its top was over 0.1 eV lower (about 14% of a typical barrier) in 24, and that much higher in 11. Only 10 of the lower ones were converged saddles that lead to the products, and those were at most 0.5 eV lower.", "As a test of the program alone, VASP made r²SCAN+rVV10 single points on the same structures for 1099 steps of smaller fragments without spin. Its barriers differed from our DFT code's by a mean 0.004 eV (0.6% of their mean size), and by at most 0.03."], "outcome": "The top is a saddle that was converged on DFT's forces, with a negative curvature along its mode. DFT relaxations from its two sides gave the structures before and after it. Those could stop at 0.05 eV/Å, so either may be a shelf and no true minimum. It's the highest point of a path of several stages, not all of which DFT followed.", "top_above_the_reactants_eV": {"rev-vdW-DF2": 1.52, "r²SCAN+rVV10": 1.97, "optB88-vdW": 1.53, "RPBE": 1.86, "range": "0.45 eV, 26% of their mean size (0.45 eV without RPBE)"}, "reaction_energy_eV": {"rev-vdW-DF2": 1.06, "r²SCAN+rVV10": 1.41, "optB88-vdW": 1.14, "RPBE": 1.87, "range": "0.81 eV, 59% of their mean size (0.35 eV without RPBE)", "signs": "agree"}, "rates": {"about": "By transition-state theory, at kT/h over the highest in free energy of the top and the two sides, with no tunnelling, diffusion or count of equivalent paths. Where two fragments meet, a constant is per site, and is to be multiplied by both coverages. The adsorbate's atoms vibrate harmonically on a rigid slab, with imaginary modes and those under 50 cm⁻¹ raised to that, which understates the entropy of what is loosely bound.", "°C": [200, 300, 400], "forward": {"rev-vdW-DF2_zero_point_change_to_the_top_eV": -0.09, "rev-vdW-DF2_prefactor_over_the_top_at_300_°C_per_s": "5.7e+12", "log10_rate_constant_per_s": {"rev-vdW-DF2": [-2.5, 0.2, 2.1], "r²SCAN+rVV10": [-7.3, -3.7, -1.2], "optB88-vdW": [-2.6, 0.1, 1.8], "RPBE": [-9.9, -6.3, -3.7], "range": [7.4, 6.5, 5.8], "range_without_RPBE": [4.8, 3.9, 3.3]}}, "backward": {"rev-vdW-DF2_zero_point_change_to_the_top_eV": -0.19, "rev-vdW-DF2_prefactor_over_the_top_at_300_°C_per_s": "6.5e+14", "log10_rate_constant_per_s": {"rev-vdW-DF2": [11.8, 12.4, 12.9], "r²SCAN+rVV10": [10.7, 11.5, 12.1], "optB88-vdW": [12.5, 13.0, 13.1], "RPBE": [13.0, 13.1, 13.1], "range": [2.3, 1.6, 1.0], "range_without_RPBE": [1.8, 1.5, 1.0]}}}, "in_rev-vdW-DF2": {"apart": {"Ni(acac)*": "Ni to 2 Al and 2 Ni; O to 1 Al", "H*": "H to 1 Al and 2 Ni", "Ni*": "Ni to 2 Al and 2 Ni", "Hacac*": "C to 1 Ni (×2); O to 1 Al (×2); C to 1 Al and 1 Ni"}, "along_the_path": {"before": {"eV_against_the_top_on_the_structures_mesh": -1.27, "parting_Ni1–O7_Å": 2.11, "forming_O15–H16_Å": 2.83, "bonded": "Ni to 2 Al and 2 Ni; O to 1 Al (×2); H to 1 Ni"}, "top": {"eV_against_the_top_on_the_structures_mesh": 0.0, "parting_Ni1–O7_Å": 2.02, "forming_O15–H16_Å": 1.22, "bonded": "Ni to 2 Al and 2 Ni; O to 1 Al (×2)"}, "after": {"eV_against_the_top_on_the_structures_mesh": -0.91, "parting_Ni1–O7_Å": 1.89, "forming_O15–H16_Å": 1.01, "bonded": "Ni to 2 Al and 2 Ni"}}, "at_the_top": {"bonds_to_the_slab_Å": {"Ni1–Ni(s)": [2.33, 2.39], "Ni1–Al(s)": [2.43, 2.52], "O7–Al(s)": [1.97], "O15–Al(s)": [2.05]}, "own_bonds_Å": {"C2–C6": 1.49, "Ni1–O7": 2.02, "C6–O7": 1.31, "C6–C8": 1.41, "C8–C10": 1.38, "C10–C11": 1.49, "C10–O15": 1.35, "O15–H16": 1.22}, "bader_charge_e": -1.12, "bader_charges_e": {"Ni1": -0.39, "C2": 0.02, "C6": 0.68, "O7": -1.3, "C8": -0.01, "C10": 0.56, "C11": 0.02, "O15": -1.21}, "work_function_eV": {"clean": 4.89, "with_it": 3.49}, "d_band_centre_of_the_bonded_atoms_when_clean_eV": -1.53, "largest_move_of_a_slab_atom_Å": 0.18, "wavenumbers_cm-1": "1249i 40 47 71 106 129 139 151 159 173 175 191 208 226 238 369 400 477 485 589 616 781 802 868 918 984 987 996 1010 1041 1145 1246 1318 1346 1347 1359 1399 1410 1421 1446 1543 2838 2909 2965 2980 3039 3042 3094", "structure_Å": "Ni1 0.00 0.00 1.52; C2 -3.07 0.54 4.01; H3 -3.20 0.94 5.03; H4 -4.03 0.57 3.48; H5 -2.77 -0.52 4.06; C6 -2.07 1.32 3.23; O7 -1.77 0.81 2.06; C8 -1.59 2.57 3.68; H9 -2.04 2.95 4.59; C10 -0.65 3.39 3.08; C11 -0.41 4.79 3.51; H12 0.67 4.97 3.68; H13 -0.70 5.47 2.68; H14 -0.98 5.05 4.40; O15 0.13 3.02 2.04; H16 0.30 1.87 1.66; Al(s) 1.59 -1.15 0.08; Al(s) -1.75 1.16 0.13; Ni(s) -0.99 -1.32 -0.21; Ni(s) 0.88 1.30 -0.20; Al(s) -0.03 3.60 0.08"}}, "run_times": ["a search for a fragment's poses with the learned potential PET-MAD (79 atoms): 766 s on 16 vCPUs (AMD EPYC).", "a search for a step's saddles with the learned potential PET-MAD (80 atoms): 3,494 s on 16 vCPUs (AMD EPYC).", "rev-vdW-DF2 search for a saddle and its ends in our DFT code, with the learned potential PET-MAD choosing the steps (80 atoms): 1,001 s on 16 vCPUs (AMD EPYC).", "rev-vdW-DF2 relaxation of a slab in our DFT code (64 atoms): 23 s on 16 vCPUs (AMD EPYC).", "rev-vdW-DF2 single point on a slab in our DFT code, with a search for lower electronic states, 3 runs (64 to 80 atoms): 12 to 278 s each on 16 vCPUs (AMD EPYC).", "r²SCAN+rVV10 single point on a slab in our DFT code, with a search for lower electronic states, 2 runs (64 to 80 atoms): 68 to 214 s each on 16 vCPUs (AMD EPYC).", "optB88-vdW single point on a slab in our DFT code, with a search for lower electronic states, 2 runs (64 to 80 atoms): 25 to 52 s each on 16 vCPUs (AMD EPYC).", "RPBE single point on a slab in our DFT code, with a search for lower electronic states, 2 runs (64 to 80 atoms): 17 to 42 s each on 16 vCPUs (AMD EPYC).", "searches for saddles and their ends with a learned potential, and not DFT (80 atoms): 21 s on one shared H100.", "rev-vdW-DF2 force constants of an adsorbate by finite differences in our DFT code, 3 runs (80 atoms): 457 to 512 s each on 16 vCPUs (AMD EPYC)."]}